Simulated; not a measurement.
{"property": "adsorption energy", "adsorbate": "CH4", "adsorbate_name": "methane", "adsorbate_formula": "CH4", "surface": "bare rutile TiO₂(110)", "series": ["Adsorption of the hydrides of C, N, O and F on bare rutile TiO₂(110), changing the element", "Adsorption of the fluoromethanes on bare rutile TiO₂(110), changing the number of F", "Adsorption of compounds of C on bare rutile TiO₂(110), changing the ligands", "Adsorption of the compounds MH4 on bare rutile TiO₂(110), changing the central atom M", "Adsorption of CH4 on the bare (110) faces of rutile oxides, changing the metal", "Adsorption of CH4 on bare TiO₂ and SrTiO₃, changing the form and face", "Adsorption of CH4 on rutile TiO₂(110), changing how the surface is ended"], "definition": "The energy of the slab with one adsorbate, less those of the relaxed clean slab and the free adsorbate, so that a negative one means binding. It has no zero-point, thermal or spin–orbit term.", "method": "Plane-wave PAW DFT, with a dipole correction and Gaussian smearing of 0.01 eV, extrapolated to none. r²SCAN+rVV10 relaxed the slabs at a cutoff of 570 eV with a shifted 2×2 mesh. rev-vdW-DF2, RPBE-D3, HSE06-D3 and ωB97M-V are self-consistent single points on those structures, at 510 eV (570 for ωB97M-V). D3 is the dftd3 library's, with zero damping for RPBE and Becke–Johnson damping for HSE06. The free adsorbate is in a box, at Γ. The DFT code's cutoffs are the middle of a smooth edge, and its single points have its search for lower electronic states. The slab's runs have no spin, and that with the adsorbate was tested for a magnetic state.", "slab": "The slab was cut from the bulk crystal, with 3 trilayers, of which the lowest is held. Its back has split water, which stands in for the crystal below. Its cell has 78 O, 12 H and 36 Ti, and one adsorbate on one side, which is 0.87 per nm².", "search": "The learned potential PET-MAD with D3 proposed poses from 80 starts and 48 further moves. DFT took a few steps in 10 trials, and went on to relax 4. The search was for the whole molecule, and didn't look for its reactions, whose products may lie much lower. Starts were put in contact, so a barrier may lie between the gas and a structure here.", "known_errors": "Against 25 measured energies of small molecules on bare MgO, TiO₂ and ZnO, r²SCAN+rVV10 passed our check. It missed them by 0.12 eV on average (20% of their mean), always binding too strongly, and changes between like cases by 0.08 eV (23%). The other methods' errors in the energies were 9% in rev-vdW-DF2, 17% in RPBE-D3, 24% in HSE06-D3 and 19% in ωB97M-V. In 76 adsorptions of molecules on silicon and, less often, its oxide and nitride, mostly weak ones, the mean differences from our values corrected to CCSD(T) were 8% (0.05 eV) for r²SCAN+rVV10, 10% for rev-vdW-DF2, 12% for ωB97M-V, 15% for RPBE-D3 and 17% for HSE06-D3. In 70 random cases, two searches that were at least as thorough as this one differed by over 0.05 eV in five (by up to 1.2 eV, or about 50%), and in a sixth only one of them found a minimum with the molecule whole. So a lower structure is missed in a few per cent or more. In 25 cases, 1.3 to 2 times the area moved the energy by 0.02 eV on average (1%), and 0.19 at most. In 27 cases on nine crystalline faces, a slab half as thick again moved it by 0.01 eV on average (1%) and 0.08 at most, but on rutile TiO₂(110) the thickness moved it by up to 0.3 eV (12%).", "notes": ["Binding on this face swings with the number of layers. On the bare slab, split water is bound about 0.1 eV (8%) more strongly than the mean for six and seven layers, and NH₃ within 2% of it. The slab's highest filled level lies in its lower half, about 0.3 eV inside the upper half's gap."], "adsorption_energy_eV": {"r²SCAN+rVV10": -0.3, "rev-vdW-DF2": -0.23, "RPBE-D3": -0.3, "HSE06-D3": -0.33, "ωB97M-V": -0.32}, "agreement": "The 5 functionals agree on the sign. They span 0.10 eV, or 33% of r²SCAN+rVV10's value.", "in_r²SCAN+rVV10": {"geometry": {"about": "A bond here is a distance within 0.4 Å of the sum of two covalent radii, or 0.3 Å with H, and a partial one within about 0.7 Å.", "binding": "Its C is near enough to the surface's Ti for a long or partial bond.", "bonds_to_the_surface": {"adsorbate C (which had bonds to 4 H) to surface Ti (which had bonds to 5 O)": {"ang": [3.02], "bond_index_ICOBI": [0.04]}}, "height_of_its_lowest_C_over_the_outermost_O_ang": 1.62, "its_most_changed_bonds_free_and_adsorbed_ang": {"C–H": [[1.087, 1.092], [1.087, 1.092], [1.088, 1.088], [1.088, 1.088]]}, "largest_move_in_the_slab_but_for_H_ang": {"Ti": 0.03}, "shortest_distance_to_its_periodic_images_ang": 9.58}, "parts_of_the_energy_eV": {"straining_the_slab": 0.02, "straining_the_adsorbate": 0.02, "joining_the_two_in_those_shapes": -0.34}, "rVV10's_term_within_the_whole_eV": -0.15, "bader_charges_e": {"net_on_the_adsorbate's_atoms": 0.02, "at_its_closest_bonds_before_and_after": {"adsorbate C (which had bonds to 4 H)": [0.02, -0.04], "surface Ti (which had bonds to 5 O)": [2.33, 2.33]}}, "dipole_of_the_free_adsorbate_debye": 0.0, "shift_of_the_vacuum_level_on_adsorption_eV": -0.19, "vibrations": {"about": "Harmonic and unscaled. The slab is fixed. Modes against the surface are rough, and those under 100 cm⁻¹ aren't listed.", "free_per_cm": [3151, 3149, 3149, 3031, 1561, 1561, 1326, 1325, 1325], "adsorbed_per_cm": [3150, 3120, 3116, 3000, 1571, 1549, 1355, 1334, 1273, 236, 148, 129, 112], "change_of_zero_point_energy_on_adsorption_eV": 0.04}, "structure": {"about": "In Å, from the slab's nearest atom, with z along the outward normal.", "cell_ang": [[10.972, 0.0, 0.0], [3.312, 10.46, 0.0], [0.0, 0.0, 27.0]], "adsorbate": ["C -1.98 2.55 1.62", "H -1.34 1.88 1.04", "H -1.37 2.99 2.41", "H -2.79 1.97 2.06", "H -2.41 3.37 1.05"], "nearest_atoms_of_the_slab": ["O 0.00 0.00 0.00", "O -3.81 5.21 0.00", "Ti -1.91 2.60 -1.40", "O -1.43 4.47 -1.13", "O 0.02 2.49 -1.13", "O -2.38 0.74 -1.14", "O -3.83 2.71 -1.13", "Ti -2.63 6.09 -1.06", "Ti 1.20 0.86 -1.06", "Ti -1.18 -0.89 -1.06", "Ti -5.01 4.35 -1.06", "O -1.44 6.96 0.00", "O 2.39 1.73 0.00"]}}, "orbital_levels_from_the_vacuum_eV": {"about": "A thin slab's edges differ from a thick crystal's, and may be those of either face. An empty level within 1.2 eV of the vacuum is left out.", "r²SCAN+rVV10": {"clean_slab_over_the_whole_zone": {"highest_filled": -7.53, "lowest_empty": -5.3}, "free_adsorbate": {"highest_filled": -9.78}, "clean_slab_on_the_mesh": {"highest_filled": -7.59, "lowest_empty": -5.22}, "with_the_adsorbate_on_the_mesh": {"highest_filled": -7.4, "lowest_empty": -5.02, "shares_of_those_on_the_adsorbate": [0.0, 0.0]}}, "HSE06": {"clean_slab_over_the_whole_zone": {"highest_filled": -8.26, "lowest_empty": -4.88}, "free_adsorbate": {"highest_filled": -10.58}, "clean_slab_on_the_mesh": {"highest_filled": -8.33, "lowest_empty": -4.82}, "with_the_adsorbate_on_the_mesh": {"highest_filled": -8.15, "lowest_empty": -4.63, "shares_of_those_on_the_adsorbate": [0.0, 0.0]}}}, "runs_below": "They are those on the slab with its adsorbate, and any that ran out of memory. The references' had like inputs, and are left out with their warnings. The first steps were stopped after six on purpose, which the DFT code can call a failure.", "run_times": ["search for poses with the learned potential PET-MAD-S 1.6.0 and D3 (131 atoms): 1,071 s on 16 vCPUs (AMD EPYC).", "r²SCAN+rVV10 first steps from several poses in the DFT code, 3 runs (131 atoms): 323 to 1,202 s each on 8 vCPUs (AMD EPYC).", "r²SCAN+rVV10 relaxation, 3 runs (131 atoms): 240 to 374 s each on 8 vCPUs (AMD EPYC).", "r²SCAN+rVV10 forces at displaced structures, for vibrations, in the DFT code (131 atoms): 1,528 s on 8 vCPUs (AMD EPYC).", "r²SCAN+rVV10 single point (131 atoms): 266 s on 16 vCPUs (AMD EPYC).", "rev-vdW-DF2 and RPBE single points (131 atoms): 83 s on 8 vCPUs (AMD EPYC).", "HSE06 single point (131 atoms): 30 s on one H100.", "ωB97M-V single point (131 atoms): 62 s on one H200."]}